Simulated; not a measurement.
{"formula": "Cs2NbBr4F2", "space_group": "C2/m", "property": "magnetic ground state among collinear orders", "method": {"name": "r²SCAN+rVV10", "program": "dft", "known_error": "On insulators without a U in our tests, it told rightly whether a magnet has a net moment or is an antiferromagnet in 124 of 135, missed measured ordered moments by 0.4 μB on average, and gave an order to 9 of 22 that really have none. Its competing phases and elements may have used any of our builds. Put on one zero, their energies agreed within 0.13 meV per atom in nine of ten, but about one magnetic run in fifty ended in another state."}, "notes": ["The moments are spins alone, and a site's is that within a sphere whose radius is about 0.4 of its atom's shortest bond. That holds only a third to three quarters of a 4d or 5d ion's spin.", "Without a U, the gap in r²SCAN+rVV10 of a compound with moments on an open d shell can be several times too narrow."], "caution": "Some of these results are doubtful; see the notes after them.", "values": {"magnetic_order": "antiferromagnetic", "kind_of_order_is_decided_in_this_method": true, "net_moment_μB_per_formula_unit": 0.0, "site_moments_μB": {"Nb": [0.41, -0.41]}, "list_of_orders": [{"order": "the ground state's order (spins opposed in 1/3 of the Nb–Nb pairs at 7.29 Å and all at 7.34 Å)", "energy_meV_per_magnetic_atom": -3.1}, {"order": "spins opposed in 2/3 of the Nb–Nb pairs at 7.29 Å and none at 7.34 Å", "energy_meV_per_magnetic_atom": -3.0}, {"order": "spins opposed in all of the Nb–Nb pairs at 7.29 Å and all at 7.34 Å", "energy_meV_per_magnetic_atom": -0.1}, {"order": "parallel spins", "energy_meV_per_magnetic_atom": 0}]}, "structure": {"cell": {"a": 9.865, "b": 10.727, "c": 7.298, "beta": 132.2}, "sites": [["Cs", "4g", 0, 0.2109, 0], ["Nb", "2c", 0, 0, 0.5], ["Br", "4h", 0, 0.2444, 0.5], ["Br", "4i", 0.288, 0, 0.9741], ["F", "4i", 0.1468, 0, 0.4169]], "relaxed_in": "r²SCAN+rVV10", "starting_structure": "a calculated one, made by putting other elements into a structure from the Materials Project or the Crystallography Open Database and relaxing it with the learned potential PET-OMat"}, "ground_state": {"method": "r²SCAN+rVV10", "program": "dft", "energy_above_hull_meV_per_atom": 3}, "notes_on_the_results": {"notes": ["By their coarse meshes of k-points, the list's energies can be several meV off.", "Spins are opposed in 1/3 of the Nb–Nb pairs at 7.29 Å and in all at 7.34 Å. The spins form alternating (001) layers, 5.4 Å apart. With its spins parallel, the net moment is 1.00 μB per formula unit, which counts the spin outside the spheres too.", "This is the lowest state found from seven collinear starts. The list's distances and energies, per Nb, are from rougher runs with fewer k-points, on the structure relaxed from parallel spins. With the full k-points, and relaxed only where that promised a gain, this state lies 3.1 meV per Nb below parallel spins. Relaxing this order promised next to no gain, so its structure is the one to which the parallel start relaxed. The list leaves out the state without moments, which lies at +413."]}}